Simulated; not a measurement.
{"formula": "Ca2Cu4GaSi3", "space_group": "P-4m2", "property": "plasma frequency and Fermi velocity", "method": {"name": "r²SCAN", "program": "The DFT code and BoltzTraP2 26.3.1", "known_error": "In our tests on 28 metals, its plasma frequencies missed the measured ones by 13% in the median and were mostly too high, most of all in the magnets Fe and FeSn, at 1.7 and 2.6 times the measured."}, "notes": ["BoltzTraP2 interpolated the bands from 765 irreducible k-points. The sums over the Fermi surface are at 300 K, without spin–orbit coupling. The plasma frequency is Drude's, unscreened. All electrons are taken to have one mean free path λ, which isn't calculated. Correlations that make electrons heavier are left out."], "values": {"plasma_frequency_eV": 5.95, "rms_fermi_velocity_1e5_m_per_s": 7.85, "resistivity_times_mean_free_path_1e-16_ohm_m2": 11.2, "lowest_plasma_frequency_eV": 5.62, "highest_plasma_frequency_eV": 6.11, "resistivity_times_mean_free_path_along_best_axis_1e-16_ohm_m2": 10.2, "resistivity_times_mean_free_path_along_worst_axis_1e-16_ohm_m2": 13.7}, "structure": {"cell": {"a": 4.016, "c": 10.077}, "sites": [["Ca", "2g", 0, 0.5, 0.244], ["Cu", "1a", 0, 0, 0], ["Cu", "1b", 0.5, 0.5, 0], ["Cu", "2g", 0, 0.5, 0.6378], ["Ga", "1c", 0.5, 0.5, 0.5], ["Si", "1d", 0, 0, 0.5], ["Si", "2g", 0, 0.5, 0.872]], "relaxed_in": "r²SCAN", "starting_structure": "a calculated one from the Alexandria database"}, "ground_state": {"method": "r²SCAN", "program": "dft", "energy_above_hull_meV_per_atom": 30, "magnetic_order": "none"}, "notes_on_the_results": {"notes": ["The plasma frequency is 6.11 eV in the ab plane and 5.62 along c, with a root mean square of 5.95. On their own k-mesh, these sums have 0.36 states per eV and atom at the Fermi level.", "The resistivity times λ is 10.2 × 10⁻¹⁶ Ω m² in the ab plane and 13.7 along c, with a harmonic mean of 11.2."]}, "run_times": {"this_property": ["r²SCAN single point with band energies (10 atoms, 294 k-points, bands at 56 k-points): 45 s on 4 vCPUs (Intel Xeon).", "r²SCAN single point with band energies, 6 runs (10 atoms, 294 k-points): from 21 s (bands at 315 k-points) to 39 s (bands at 765 k-points) on 16 vCPUs (Intel Xeon), summing to 3.1 min.", "BoltzTraP2, band interpolation and Boltzmann transport, 4 runs (10 atoms, 6 bands): from 8 s (56 irreducible k-points) to 17 s (765 irreducible k-points) on 4 vCPUs (AMD EPYC), summing to 44 s.", "Together these used 56 vCPU-minutes."]}}